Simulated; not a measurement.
{"molecule": "PtCl2(PMe3)", "what": "How dichloro(trimethylphosphine)platinum ionises, takes up an electron and breaks into ions, in the gas", "formula": "C3H9Cl2PPt", "ligands": {"PMe3": "trimethylphosphine"}, "about": "Each species is calculated as one molecule in vacuum, in its lowest form found. Molecules are chosen to fill series, and some have never been made.", "series": ["The ions of MCl2(PMe3), in the gas", "The ions of PtCl2L (L neutral), in the gas", "Ions by the loss of Cl from MCl2(PMe3), in the gas", "Ions by the loss of Cl from PtCl2L (L neutral), in the gas", "Ions by the loss of PMe3 from MCl2(PMe3), in the gas", "Ions by the loss of L from PtCl2L (L neutral), in the gas"], "method": {"program": "PySCF 2.15.1, with density fitting. Our own code converges most of its orbitals, by direct minimisation, moves the atoms, and does some of its sums in a faster order.", "structures": "Relaxed in ωB97X-D3(BJ) and def2-TZVP (def2-SVP on C and H past 12 atoms), with core potentials beyond Kr, and with diffuse s and p functions for an anion. Differences of its forces gave the harmonic vibrations. Hirshfeld's charges and spins rest on spherical, spin-restricted Hartree–Fock atoms in their ground configurations, with fractional fillings.", "search": "A neutral's shapes, conformers and spins were searched with the learned potential OrbMol-v2, and then with DFT. Each ion was relaxed in its likely spins, first in def2-SVP, from the neutral's structure, from forms that the potential proposed and, with up to 8 atoms, from stretched and bent ones. It's the lowest form that any start reached, even if its bonds changed. Other isomers weren't searched for, and may lie lower.", "energies": "Differences of single points on those structures, with all electrons and scalar relativity (X2C), in x2c-TZVPPall with diffuse s, p and d functions (on H, x2c-TZVPall with a diffuse s). Each electronic state is the lowest found in ωB97X-D3(BJ), and the other methods start from it. Open shells are unrestricted, and so is a singlet where that was found to lower it. The main method is ωB97M-V, whose VV10 term is added after convergence, and B2GP-PLYP is a double hybrid. Each species has the spin that is lowest in ωB97M-V, unless all three other functionals put another lower. PBE0, and r²SCAN more so, tend to spread a hole or an extra electron too widely, which makes such ions too stable. An anion counts only if it holds its electron, in ωB97M-V and at its own structure, since the energy of one that doesn't depends on the basis.", "shared_terms": "Every method's value includes the same spin–orbit shift, from two-component X2C with Boettger's screening, in a split-valence basis, with 30% exact and 70% non-collinear Slater exchange, whose spin part is scaled where a transition metal's spin would otherwise change. In tests that scaling itself lowered a state by up to 0.14 eV (2% of an ionisation energy), and which states had it isn't recorded. The shift can also miss much of a degenerate level's lowering, which matters most in small radicals of heavy metals. Adiabatic values and thresholds are for 0 K, with the same unscaled zero-point energies. Vertical ones have none. An affinity is positive where the anion lies below the neutral.", "neutrals_whose_search_was_refined_in_PBE0-D3(BJ)_in_dft": ["PtCl2(PMe3)", "PtCl2", "PMe3"]}, "checks_against_measurements": ["On 24 measured vertical ionisation energies of transition metals' compounds (d⁰ and d¹⁰ halides and oxides, metallocenes and two carbonyls), ωB97M-V is off by a mean of 0.22 eV (2.3%), which passes the limit of 5% that was set beforehand, as do its trends. It had no case like this one, so this counts as unchecked.", "On 23 measured adiabatic ionisation energies of transition metals' compounds (small oxides, carbonyls, Cp compounds and three monofluorides), ωB97M-V is off by a mean of 0.22 eV (2.9%), which passes the limit of 5% that was set beforehand, as do its trends. It had no case like this one, so this counts as unchecked.", "On 36 measured adiabatic electron affinities of transition metals' compounds (mostly oxides and carbonyls, with only two halides), ωB97M-V is off by a mean of 0.20 eV (9.8%), which passes the limit of 12% that was set beforehand, as do its trends. It had no case like this one, so this counts as unchecked.", "On 14 measured vertical detachment energies (two thirds of them of metal halides' closed-shell anions), ωB97M-V is off by a mean of 0.13 eV (2.7%), but that is too few to judge. It gave no value for 1 more. Its mean signed error is -2.0%, and its largest is 0.22 eV. Its differences between related molecules are 17% off, and 5 of the 5 that are clearly not zero have the right sign. The other methods' mean errors are PBE0-D3(BJ) 11.1% on 14, r²SCAN-D4 15.0% on 14, B2GP-PLYP-D3(BJ) 5.4% on 14, CCSD(T) 1.2% on 14.", "On 16 measured thresholds of dissociative ionisation (of halomethanes, three hydrides and three carbonyls), ωB97M-V is off by a mean of 0.25 eV (2.1%), which passes the limit of 3% that was set beforehand, as do its trends. It had no case like this one, so this counts as unchecked.", "Vertical affinities and the other thresholds have no check of their own."], "check_of_the_search": "120 of these molecules, of up to 25 atoms, were drawn at random and calculated again from other starts, with twice the search. Of 63 main-group ones, 59 kept their ionisation energies and adiabatic affinity within 0.05 eV (about 0.5% of an ionisation energy), and in 1 a value changed by over 0.2 eV or only one search found the ion. Of 57 with a transition metal, 54 kept their ionisation energies and adiabatic affinity within 0.05 eV (about 0.5% of an ionisation energy), and in none a value changed by over 0.2 eV or only one search found the ion.", "check_in_a_second_code": "Psi4 1.11 repeated ωB97M-V's single points for 56 small molecules drawn at random, from its own first guess and with no search for the electronic state. Of 99 adiabatic ionisation energies and affinities, 88 agree within 0.02 eV (about 0.2% of an ionisation energy, or 1% of an affinity), and 9 differ by over 0.1 eV. In 8 of those Psi4's total energies are the higher, as they would be if it stopped in a higher state. The median difference is 0.3 meV. ", "doubts": ["Some of these results are doubtful; see the notes after them."], "ionisation": {"vertical_ionisation_energy": {"eV": {"ωB97M-V": 8.38, "PBE0-D3(BJ)": 8.15, "r²SCAN-D4": 7.95, "B2GP-PLYP-D3(BJ)": 8.34}, "agreement": "They agree on its sign, and span 0.43 eV (5% of ωB97M-V's).", "of_which_eV": {"spin–orbit": -0.12}}, "adiabatic_ionisation_energy": {"eV": {"ωB97M-V": 8.14, "PBE0-D3(BJ)": 7.92, "r²SCAN-D4": 7.76, "B2GP-PLYP-D3(BJ)": 8.1}, "agreement": "They agree on its sign, and span 0.38 eV (5% of ωB97M-V's).", "of_which_eV": {"zero-point": 0.0, "spin–orbit": -0.12}}, "the_ion's_relaxation_from_the_neutral's_structure_in_ωB97M-V_eV": -0.24, "the_orbital_that_is_emptied_in_ωB97M-V": {"percent_on": {"Pt 5d": 56, "Cl 3p": 43}, "rms_radius_Å": 1.9, "without_that_electron_it_is_a": "doublet"}}, "attachment": {"vertical_electron_affinity": {"eV": {"ωB97M-V": 1.1, "PBE0-D3(BJ)": 1.07, "r²SCAN-D4": 1.06, "B2GP-PLYP-D3(BJ)": 1.04}, "agreement": "They agree on its sign, and span 0.06 eV (5% of ωB97M-V's).", "of_which_eV": {"spin–orbit": -0.01}}, "adiabatic_electron_affinity": {"eV": {"ωB97M-V": 1.66, "PBE0-D3(BJ)": 1.57, "r²SCAN-D4": 1.62, "B2GP-PLYP-D3(BJ)": 1.55}, "agreement": "They agree on its sign, and span 0.11 eV (7% of ωB97M-V's).", "of_which_eV": {"zero-point": 0.05, "spin–orbit": 0.02}}, "anion's_vertical_detachment_energy": {"eV": {"ωB97M-V": 2.83, "PBE0-D3(BJ)": 2.75, "r²SCAN-D4": 2.75, "B2GP-PLYP-D3(BJ)": 2.8}, "agreement": "They agree on its sign, and span 0.08 eV (3% of ωB97M-V's).", "of_which_eV": {"spin–orbit": -0.04}}, "the_ion's_relaxation_from_the_neutral's_structure_in_ωB97M-V_eV": -0.49, "the_extra_electron's_orbital_in_the_relaxed_anion_in_ωB97M-V": {"percent_on": {"Pt 5d": 42, "Cl 3p": 29, "Pt 6s": 12, "P 3p": 8, "beyond the free atoms' filled and partly filled shells": 5}, "rms_radius_Å": 2.0, "without_that_electron_it_is_a": "singlet"}}, "breaking": {"a_threshold_is": "The least energy that an electron has to bring, for two parts at rest in their lowest forms. An ion can appear later than that, since no barrier or rate of breaking is calculated, and attachment happens only at the molecule's resonances, which aren't calculated either. A negative threshold means that the step gives out energy. To break a bond into neutrals or an ion pair, an electron usually has to excite the molecule first, which can take several eV more than the energy given. Only the breaks that are listed were calculated, and another, such as one within a ligand or the loss of H2 or HX, may need less.", "breaks": [{"parts": [{"species": "PtCl(PMe3)", "name": "chloro(trimethylphosphine)platinum", "spins": {"PtCl(PMe3)": "doublet", "PtCl(PMe3)⁺": "singlet", "PtCl(PMe3)⁻": "singlet"}, "in_ωB97M-V_eV": {"adiabatic ionisation energy": 7.62, "adiabatic electron affinity": 2.13}}, {"species": "Cl", "name": "chlorine atom", "spins": {"Cl": "doublet", "Cl⁺": "triplet", "Cl⁻": "singlet"}, "in_ωB97M-V_eV": {"adiabatic ionisation energy": 12.99, "adiabatic electron affinity": 3.59}}], "thresholds": [{"bond dissociation energy at 0 K": "PtCl2(PMe3) → PtCl(PMe3) + Cl", "eV": {"ωB97M-V": 3.34, "PBE0-D3(BJ)": 3.47, "r²SCAN-D4": 3.69, "B2GP-PLYP-D3(BJ)": 3.54}, "agreement": "They agree on its sign, and span 0.35 eV (10% of ωB97M-V's).", "of_which_eV": {"zero-point": -0.06, "spin–orbit": -0.38}}, {"dissociative ionisation": "e⁻ + PtCl2(PMe3) → PtCl(PMe3)⁺ + Cl + 2 e⁻", "eV": {"ωB97M-V": 10.97, "PBE0-D3(BJ)": 10.95, "r²SCAN-D4": 11.04, "B2GP-PLYP-D3(BJ)": 10.96}, "agreement": "They agree on its sign, and span 0.09 eV (1% of ωB97M-V's).", "of_which_eV": {"zero-point": -0.05, "spin–orbit": -0.05}, "dissociation_energy_of_PtCl2(PMe3)⁺_into_these_in_ωB97M-V_eV": 2.83}, {"dissociative ionisation": "e⁻ + PtCl2(PMe3) → PtCl(PMe3) + Cl⁺ + 2 e⁻", "eV": {"ωB97M-V": 16.33, "PBE0-D3(BJ)": 16.44, "r²SCAN-D4": 16.72, "B2GP-PLYP-D3(BJ)": 16.43}, "agreement": "They agree on its sign, and span 0.39 eV (2% of ωB97M-V's).", "of_which_eV": {"zero-point": -0.06, "spin–orbit": -0.35}, "dissociation_energy_of_PtCl2(PMe3)⁺_into_these_in_ωB97M-V_eV": 8.19}, {"dissociative attachment": "e⁻ + PtCl2(PMe3) → PtCl(PMe3)⁻ + Cl", "eV": {"ωB97M-V": 1.22, "PBE0-D3(BJ)": 1.25, "r²SCAN-D4": 1.24, "B2GP-PLYP-D3(BJ)": 0.98}, "agreement": "They agree on its sign, and span 0.27 eV (22% of ωB97M-V's).", "of_which_eV": {"zero-point": -0.09, "spin–orbit": 0.04}, "dissociation_energy_of_PtCl2(PMe3)⁻_into_these_in_ωB97M-V_eV": 2.88}, {"dissociative attachment": "e⁻ + PtCl2(PMe3) → PtCl(PMe3) + Cl⁻", "eV": {"ωB97M-V": -0.24, "PBE0-D3(BJ)": -0.05, "r²SCAN-D4": 0.12, "B2GP-PLYP-D3(BJ)": 0.03}, "agreement": "They disagree on its sign, and span 0.36 eV (150% of ωB97M-V's).", "of_which_eV": {"zero-point": -0.06, "spin–orbit": -0.34}, "dissociation_energy_of_PtCl2(PMe3)⁻_into_these_in_ωB97M-V_eV": 1.42}, {"ion pair": "e⁻ + PtCl2(PMe3) → PtCl(PMe3)⁺ + Cl⁻ + e⁻", "eV": {"ωB97M-V": 7.38, "PBE0-D3(BJ)": 7.43, "r²SCAN-D4": 7.47, "B2GP-PLYP-D3(BJ)": 7.45}, "agreement": "They agree on its sign, and span 0.09 eV (1% of ωB97M-V's).", "of_which_eV": {"zero-point": -0.05, "spin–orbit": -0.01}}]}, {"parts": [{"species": "PtCl2", "name": "platinum dichloride", "spins": {"PtCl2": "triplet", "PtCl2⁺": "quartet", "PtCl2⁻": "doublet"}, "in_ωB97M-V_eV": {"adiabatic ionisation energy": 10.56, "adiabatic electron affinity": 3.62}}, {"species": "PMe3", "name": "trimethylphosphine", "spins": {"PMe3": "singlet", "PMe3⁺": "doublet"}, "in_ωB97M-V_eV": {"adiabatic ionisation energy": 7.79}, "notes": ["No form of PMe3⁻ was found that holds its electron and lies less than 1 eV above PMe3, in ωB97X-D3(BJ) and without zero-point energy."]}], "thresholds": [{"bond dissociation energy at 0 K": "PtCl2(PMe3) → PtCl2 + PMe3", "eV": {"ωB97M-V": 3.03, "PBE0-D3(BJ)": 3.08, "r²SCAN-D4": 2.95, "B2GP-PLYP-D3(BJ)": 3.4}, "agreement": "They agree on its sign, and span 0.45 eV (15% of ωB97M-V's).", "of_which_eV": {"zero-point": -0.09, "spin–orbit": -0.23}}, {"dissociative ionisation": "e⁻ + PtCl2(PMe3) → PtCl2⁺ + PMe3 + 2 e⁻", "eV": {"ωB97M-V": 13.6, "PBE0-D3(BJ)": 13.47, "r²SCAN-D4": 13.39, "B2GP-PLYP-D3(BJ)": 13.81}, "agreement": "They agree on its sign, and span 0.42 eV (3% of ωB97M-V's).", "of_which_eV": {"zero-point": -0.08, "spin–orbit": -0.18}, "dissociation_energy_of_PtCl2(PMe3)⁺_into_these_in_ωB97M-V_eV": 5.46}, {"dissociative ionisation": "e⁻ + PtCl2(PMe3) → PtCl2 + PMe3⁺ + 2 e⁻", "eV": {"ωB97M-V": 10.82, "PBE0-D3(BJ)": 10.66, "r²SCAN-D4": 10.46, "B2GP-PLYP-D3(BJ)": 11.08}, "agreement": "They agree on its sign, and span 0.62 eV (6% of ωB97M-V's).", "of_which_eV": {"zero-point": -0.1, "spin–orbit": -0.23}, "dissociation_energy_of_PtCl2(PMe3)⁺_into_these_in_ωB97M-V_eV": 2.69}, {"dissociative attachment": "e⁻ + PtCl2(PMe3) → PtCl2⁻ + PMe3", "eV": {"ωB97M-V": -0.59, "PBE0-D3(BJ)": -0.33, "r²SCAN-D4": -0.28, "B2GP-PLYP-D3(BJ)": -0.18}, "agreement": "They agree on its sign, and span 0.41 eV (69% of ωB97M-V's).", "of_which_eV": {"zero-point": -0.1, "spin–orbit": -0.28}, "dissociation_energy_of_PtCl2(PMe3)⁻_into_these_in_ωB97M-V_eV": 1.07}, {"ion pair": "e⁻ + PtCl2(PMe3) → PtCl2⁻ + PMe3⁺ + e⁻", "eV": {"ωB97M-V": 7.2, "PBE0-D3(BJ)": 7.25, "r²SCAN-D4": 7.23, "B2GP-PLYP-D3(BJ)": 7.5}, "agreement": "They agree on its sign, and span 0.30 eV (4% of ωB97M-V's).", "of_which_eV": {"zero-point": -0.11, "spin–orbit": -0.28}}]}], "notes": ["In ωB97M-V the lowest dissociative ionisation here is e⁻ + PtCl2(PMe3) → PtCl2 + PMe3⁺ + 2 e⁻, at 10.82 eV. Another is lower in B2GP-PLYP-D3(BJ).", "In ωB97M-V the lowest dissociative attachment here is e⁻ + PtCl2(PMe3) → PtCl2⁻ + PMe3, at -0.59 eV. It's the lowest in the other methods too."]}, "structures": [{"species": "PtCl2(PMe3)", "spin": "singlet", "in_ωB97X-D3(BJ)": {"parts": [{"part": "Pt", "count": 1, "Hirshfeld_charge_e": 0.21}, {"part": "Cl", "count": 1, "distances_Å": {"Pt–Cl": 2.28}, "Hirshfeld_charge_e": -0.32}, {"part": "Cl", "count": 1, "distances_Å": {"Pt–Cl": 2.265}, "Hirshfeld_charge_e": -0.33}, {"part": "PMe3", "count": 1, "distances_Å": {"Pt–P": 2.141}, "Hirshfeld_charge_e": 0.44}], "angles_degrees": {"Cl–Pt–Cl": [171], "Cl–Pt–P": [90, 99]}, "zero_point_energy_eV": 3.24, "atoms_Å": "Pt 0.000 0.000 0.000; Cl -1.315 -0.661 -1.741; Cl 1.363 0.298 1.784; C 0.064 2.508 -2.101; P -0.433 2.052 -0.431; C 0.381 3.228 0.664; C -2.196 2.399 -0.304; H -0.460 1.857 -2.813; H 1.147 2.353 -2.208; H -0.181 3.565 -2.292; H 0.078 3.031 1.701; H 1.469 3.095 0.597; H 0.102 4.251 0.370; H -2.733 1.745 -1.004; H -2.532 2.179 0.719; H -2.389 3.457 -0.539"}}, {"species": "PtCl2(PMe3)⁺", "spin": "doublet", "⟨S²⟩_in_ωB97M-V": 0.76, "spins_relaxed": ["doublet", "quartet"], "starts_relaxed": {"by the learned potential": 26, "by DFT": 3}, "in_ωB97X-D3(BJ)": {"parts": [{"part": "Pt", "count": 1, "Hirshfeld_charge_e": 0.44, "Hirshfeld_spin": 0.56}, {"part": "Cl", "count": 1, "distances_Å": {"Pt–Cl": 2.185}, "Hirshfeld_charge_e": -0.08, "Hirshfeld_spin": 0.24}, {"part": "Cl", "count": 1, "distances_Å": {"Pt–Cl": 2.196}, "Hirshfeld_charge_e": -0.09, "Hirshfeld_spin": 0.21}, {"part": "PMe3", "count": 1, "distances_Å": {"Pt–P": 2.22}, "Hirshfeld_charge_e": 0.73, "Hirshfeld_spin": -0.02}], "angles_degrees": {"Cl–Pt–Cl": [171], "Cl–Pt–P": [91, 98]}, "zero_point_energy_eV": 3.242, "atoms_Å": "Pt 0.000 0.000 0.000; Cl -0.869 -1.060 -1.702; Cl 1.147 1.078 1.531; C -2.251 1.692 1.668; P -1.797 0.000 1.303; C -3.198 -0.799 0.527; C -1.421 -0.881 2.816; H -1.444 2.189 2.222; H -2.444 2.235 0.732; H -3.170 1.677 2.276; H -4.037 -0.748 1.240; H -3.471 -0.279 -0.401; H -2.967 -1.848 0.302; H -2.335 -0.909 3.432; H -0.618 -0.370 3.362; H -1.112 -1.909 2.580"}}, {"species": "PtCl2(PMe3)⁻", "spin": "doublet", "⟨S²⟩_in_ωB97M-V": 0.75, "starts_relaxed": {"by the learned potential": 21, "by DFT": 3}, "in_ωB97X-D3(BJ)": {"parts": [{"part": "Pt", "count": 1, "Hirshfeld_charge_e": -0.03, "Hirshfeld_spin": 0.7}, {"part": "Cl", "count": 1, "distances_Å": {"Pt–Cl": 2.352}, "Hirshfeld_charge_e": -0.5, "Hirshfeld_spin": 0.05}, {"part": "Cl", "count": 1, "distances_Å": {"Pt–Cl": 2.474}, "Hirshfeld_charge_e": -0.46, "Hirshfeld_spin": 0.18}, {"part": "PMe3", "count": 1, "distances_Å": {"Pt–P": 2.172}, "Hirshfeld_charge_e": -0.01, "Hirshfeld_spin": 0.07}], "angles_degrees": {"Cl–Pt–Cl": [107], "Cl–Pt–P": [87, 166]}, "zero_point_energy_eV": 3.193, "atoms_Å": "Pt 0.000 0.000 0.000; Cl 0.057 -2.050 -1.151; Cl -0.469 -0.529 2.371; C 0.367 3.362 -0.680; P 0.044 2.088 0.595; C 1.286 2.514 1.860; C -1.491 2.713 1.357; H -0.402 3.287 -1.463; H 1.345 3.163 -1.144; H 0.362 4.381 -0.256; H 1.122 1.840 2.714; H 2.290 2.320 1.455; H 1.209 3.567 2.179; H -2.307 2.647 0.621; H -1.730 2.045 2.197; H -1.387 3.753 1.707"}}], "notes_on_the_results": {"doubts": ["The spin–orbit shift, which is only rough for a transition metal's ions, is 0.38 eV for PtCl2(PMe3) → PtCl(PMe3) + Cl (and over 0.3 eV for 2 more thresholds)."]}, "run_times": ["ωB97X-D3(BJ) relaxations of a neutral species, with its vibrations, and its single points in four functionals and with spin–orbit coupling, and its ions at that structure, its Hartree–Fock orbitals and its dipole in small fields, in PySCF, 2 runs (15 to 16 atoms): 1,523 to 1,762 s each on 8 vCPUs (AMD EPYC).", "search over the ions' shapes, conformers and spins, with the learned potential OrbMol-v2, 4 runs (3 to 16 atoms): 13 to 53 s each on 4 vCPUs (AMD EPYC, Intel Xeon).", "ωB97X-D3(BJ) relaxations of a cation, with its vibrations, and its single points in four functionals and with spin–orbit coupling, in PySCF, 2 runs (15 to 16 atoms): 966 to 1,243 s each on 8 vCPUs (AMD EPYC).", "ωB97X-D3(BJ) relaxations of an anion, with its vibrations, and its single points in four functionals and with spin–orbit coupling, in PySCF, 2 runs (15 to 16 atoms): 868 to 2,025 s each on 8 vCPUs (AMD EPYC).", "search over shapes, conformers and spins, with the learned potential OrbMol-v2 (15 atoms): 32 s on 4 vCPUs (AMD EPYC).", "ωB97X-D3(BJ) relaxations of a neutral species, with its vibrations, and its single points in four functionals and with spin–orbit coupling, and its ions at that structure, its Hartree–Fock orbitals and its dipole in small fields, in PySCF, 3 runs (1 to 13 atoms): 20 to 477 s each on 4 vCPUs (AMD EPYC).", "ωB97X-D3(BJ) relaxations of a cation, with its vibrations, and its single points in four functionals and with spin–orbit coupling, in PySCF, 3 runs (1 to 13 atoms): 14 to 409 s each on 4 vCPUs (AMD EPYC, Intel Xeon).", "ωB97X-D3(BJ) relaxations of an anion, with its vibrations, and its single points in four functionals and with spin–orbit coupling, in PySCF, 2 runs (1 to 3 atoms): 13 to 455 s each on 4 vCPUs (AMD EPYC, Intel Xeon).", "ωB97X-D3(BJ) relaxations of an anion, in PySCF (13 atoms): 48 s on 4 vCPUs (AMD EPYC)."]}